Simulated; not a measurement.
{"film": "amorphous Ga–Zn oxide (Ga:Zn = 1:5)", "defect": "one added H", "series": "Added H atoms in amorphous Ga–Zn oxide (Ga:Zn = 1:5), from site to site", "method": "Plane-wave PAW DFT in our DFT code, at the one k-point (¼, ¼, ¼) and at the film's own fixed lattice. r²SCAN found the structures, with the middle of a smooth cutoff at 330 eV in the searches and then at 540 eV. HSE06, DD-PBE0 and HISS are single points at those structures, at 510 eV. DD-PBE0 has 1/ε∞ = 0.288 of exact exchange, by the film's calculated ε∞, and HISS is a double range-separated hybrid. An even number of electrons was relaxed without spin, and then tested for a lower magnetic state in r²SCAN, but in the hybrids only at saddles with a narrow gap. \"HSE06, relaxed\" is no single point, but has each structure converged again in HSE06. At each charge DFT relaxed starting structures about the site, and for a full shell that stayed there a learned potential proposed more. The lowest form at the site was taken, which needn't be the lowest in the cell. Where hops were searched, it then settled, step by step, into any lower minimum that it reaches with its electrons kept, either over less than 0.2 eV or, if that minimum is no hop away, by a way no higher than its lowest hop. Values are for the settled form unless they say otherwise. H was searched throughout one sphere, of radius 3.5 Å about an O, so its forms lie at different places. At +1 it's a hydroxyl. At −1 it was searched as H⁻ on metal, and separately as a hydroxyl beside two electrons that metals trap within 4.2 Å of the H, and a level takes the lower of those in each method unless it says otherwise. That second search mostly began by drawing two metals together as the O between them made way. It had no learned potential, hops or settling, so how fast its form arises is unknown, and charge 0 wasn't started from it. A hop moves an O or H by over 1.5 Å to another site, or changes what an H is bonded to. It keeps any trapped electrons at every minimum and saddle on its way, and in r²SCAN has a barrier back of at least 0.15 eV. Its barrier is r²SCAN's highest saddle over the start, with no zero-point energy or correction for images. Where it has several, those within 0.1 eV of that one were tested too, and some lower ones, as where its prefactor is large. Its rate adds the waiting time over any of them that lengthens the wait by a quarter or more in some method. An untested one may still be the slowest. A rate is along that one way, and counts no time in any minimum but the start. A hop's end may fall further. A single hop may be undone, so these aren't the activation energies of diffusion. Climbing-image nudged elastic bands (NEBs) ran towards the likeliest neighbouring minima. A saddle was sought at each hump, and any that converged was relaxed down both sides, until saddles, or NEBs with no hump, joined the two ends, or a few rounds had run. The lowest hops found are given, with each sort of end in turn. Rates are from harmonic transition-state theory with quantum modes and no thermal expansion, times Skodje and Truhlar's tunnelling factor for a parabolic barrier. A prefactor is one saddle's rate divided by exp(−barrier/kT), so it includes the zero-point energy, which the barrier leaves out. Every method's rate has r²SCAN's prefactor, in which any other mode within 15 cm⁻¹ of zero counts as 15. The modes are the whole cell's, at the lower cutoff. Structures and charges are r²SCAN's. In, Ga and Zn count as bonded to O within 2.65, 2.35 and 2.5 Å, and to H within 2.45, 2.2 and 2.25. A bond to O is broken or made if it passes that by 0.15 Å on both sides. Coordinates are in Å from the O, the vacant site, the H or the middle of two H.", "film's_making": "The film is modelled by 7 cubic, periodic and stoichiometric cells of 150 atoms, with no surface and no hydrogen of their own. A learned potential cooled each from a melt, at 30 K/ps from 1,900 to 700 K, at no pressure. Most compositions were cooled more slowly, but those like this one then tend to crystallise. 1 more of this film's cells was dropped for beginning to crystallise. r²SCAN relaxed the cells to zero pressure, though a cube keeps a shear stress of about 1 GPa, and aged them: it put a vacancy (neutral, and +2) or a proton at each O, or a hydride beside each metal atom, relaxed, undid that and relaxed again, and kept any form that was over 0.04 eV lower with no O–O or metal–metal bond. A wider search can still find lower ones. A sputtered or ALD film isn't made so, and its structure may differ.", "known_errors": "At 34 sites r²SCAN's search was repeated with twice the effort and another seed. Of their 50 lowest barriers, 37 stayed within 0.05 eV. The rest moved by a median of 24%, and three several-fold, mostly as the defect began in another form. At the full cutoff and with opposite finite differences, 12 hops' r²SCAN prefactors moved by 0.08 of a decade (root mean square; 20%), but the harmonic approximation itself wasn't tested. Converged again in cells eight times as large, in r²SCAN at the lower cutoff, 61 barriers moved by 0.10 eV (root mean square; 12% of their mean), and most where the defect rearranges the film widely. Nine more had saddles whose filled level lay over r²SCAN's conduction edge or within 0.3 eV of it, and at least four of those ionised. Even with their electrons kept at the defect, the nine fell by 25% on average (17% in HSE06 at those structures), and two by over 75%. At the same structures, 31 r²SCAN barriers differed in VASP by 0.05 eV (root mean square; 6%). Against the RPA at the same structures, 36 barriers of defects with H were on average 12% lower in r²SCAN, and 7 to 8% in HSE06 and DD-PBE0, while HISS's scattered by 12%. For 24 of bare vacancies, the root mean square difference was 5% in HSE06 and DD-PBE0, 10% in r²SCAN and 14% in HISS. ", "lab_check": "We found no measurement of single hops in a film, or of H⁻'s, so only H⁺'s long-range diffusion was tested. For H⁺ in crystalline In₂O₃, HSE06's diffusivity at 450 °C was 6 times the measured one, within our bar of 30 times, but its activation energy was 44% (0.21 eV) too high, which misses our bar of 25%. In amorphous InGaZnO₄, HSE06's diffusivity (a geometric mean of eight cells) was off from four measured ones by a factor of 12 (from the logarithms' root mean square), within the bar of 30, being about 12 times too low at 100 °C and 19 times too high at 400. Its activation energy was 54% (0.44 eV) over the slope through those four, which misses the bar of 25%, and the other methods' were 46 to 68% over. The search was widened after the first comparison, in which HSE06 had a factor of 14 and 61%. The four are from one study, by way of a later paper's figure, of films rich in H whose ratio we took to be 1:1:1, and don't lie on one line: deuterium's slope up to 200 °C is 0.89 eV, and H's from 300 °C is 1.29. In crystalline ZnO, where we set no bar as measured slopes disagree, HSE06's diffusivity at 300 °C was about 85 times two measured ones, which traps may lower. Models of films' anneals and transistors' drift that were built on like calculations have missed their tests against measurements.", "cell": {"atoms": "Ga12 Zn60 O78", "side_Å": 12.24, "film's_density_g/cm³": 5.27}, "site": "cell 6, site 100, an O that was chosen at random, apart from its cell's others, but its defect then led to a lower form of the cell, in which it needn't be a typical one", "charges": [{"charge": "+1", "start": {"hydrogen_is": "a hydroxyl", "hydrogen": [{"nearest_O_Å": 0.987, "next_O_Å": 1.68, "between_those_O_Å": 2.62, "nearest_O's_metals": "Ga at 1.84 Å (4 O), Zn at 2.03 Å (4 O)", "Bader_charge_e": 0.62}]}, "search": "17 relaxations at neighbouring places, 38 NEBs and 55 saddles", "hops": [{"hop": "the proton moves to another O", "saddles_on_the_way": 4, "H_moves_Å": [2.99], "film's_change": {"furthest_move": "Zn by 0.59 Å", "move_over_0.5_Å": "2 Zn and 1 O", "bonds_broken": "1 Zn–O", "bonds_made": "2 Zn–O"}, "saddle": {"its_unstable_mode_moves_most": "H", "hydrogen": [{"nearest_O_Å": 1.163, "next_O_Å": 1.25, "between_those_O_Å": 2.39, "nearest_O's_metals": "Ga at 1.86 Å (4 O), Zn at 2.00 Å (4 O), Zn at 2.23 Å (4 O)", "Bader_charge_e": 0.64}], "atoms_within_3.5_Å_of_the_moving_H_xyz": "H 0.00 0.00 0.00; O 0.70 -0.73 -0.57; O -0.93 0.77 0.33; Zn -0.96 1.47 -1.51; Zn -0.63 -2.18 0.48; Zn -0.22 -1.22 -2.29; Ga 2.08 -1.96 -0.35; O 0.84 1.82 -2.14; Ga -2.62 0.89 0.98; O -1.74 0.02 -2.53; O -1.50 -2.39 -1.28; O 1.17 -2.79 1.08; O -0.41 -1.12 3.15; O 0.42 2.12 2.65; Zn 2.13 1.97 1.89; Zn 2.69 1.73 -1.35", "imaginary_wavenumber_cm⁻¹": 598}, "end": {"hydrogen_is": "a hydroxyl", "hydrogen": [{"nearest_O_Å": 0.98, "next_O_Å": 1.98, "between_those_O_Å": 2.9, "nearest_O's_metals": "Ga at 1.88 Å (4 O), Zn at 2.07 Å (4 O), Zn at 2.47 Å (5 O)", "Bader_charge_e": 0.62}]}, "end_over_the_start_eV": {"r²SCAN": 0.25, "HSE06": 0.26, "DD-PBE0": 0.27, "HISS": 0.3, "HSE06, relaxed": 0.27}, "barrier_eV": {"r²SCAN": 0.49, "HSE06": 0.48, "DD-PBE0": 0.49, "HISS": 0.51, "HSE06, relaxed": 0.48}, "barrier's_range_across_methods": {"eV": 0.03, "percent_of_their_mean": 7}, "zero-point_change_eV": -0.11, "other_saddles_that_slow_it": [{"over_r²SCAN's_highest_eV": {"r²SCAN": -0.04, "HSE06": -0.03, "DD-PBE0": -0.04, "HISS": -0.05}, "imaginary_wavenumber_cm⁻¹": 82, "zero-point_change_eV": -0.01, "prefactor_THz": {"100 °C": 11.0, "250 °C": 11.0, "400 °C": 10.0}}, {"over_r²SCAN's_highest_eV": {"r²SCAN": -0.1, "HSE06": -0.07, "DD-PBE0": -0.07, "HISS": -0.1}, "imaginary_wavenumber_cm⁻¹": 35, "zero-point_change_eV": -0.01, "prefactor_THz": {"100 °C": 40.0, "250 °C": 44.0, "400 °C": 47.0}}], "rates": {"100 °C": {"prefactor_THz": 230.0, "log10_of_the_rate_per_second": {"r²SCAN": 6.9, "HSE06": 6.9, "DD-PBE0": 6.9, "HISS": 6.7, "HSE06, relaxed": 6.9}, "range_in_decades": 0.2, "H's_rate_over_D's": 1.4}, "250 °C": {"prefactor_THz": 91.0, "log10_of_the_rate_per_second": {"r²SCAN": 8.6, "HSE06": 8.6, "DD-PBE0": 8.6, "HISS": 8.4, "HSE06, relaxed": 8.6}, "range_in_decades": 0.2, "H's_rate_over_D's": 1.4}, "400 °C": {"prefactor_THz": 55.0, "log10_of_the_rate_per_second": {"r²SCAN": 9.5, "HSE06": 9.5, "DD-PBE0": 9.5, "HISS": 9.4, "HSE06, relaxed": 9.5}, "range_in_decades": 0.1, "H's_rate_over_D's": 1.3}}, "notes": ["Its rates, and H's over D's (in r²SCAN), count the other saddles given too, while the barrier and the prefactor beside them are those of r²SCAN's highest alone. A height over it is from single points at both saddles, as the search left them, with spin tested only at a narrow gap. Relaxed HSE06 takes HSE06's."]}, {"hop": "the proton moves to another O", "saddles_on_the_way": 3, "at_the_highest": "H turns on its O", "H_moves_Å": [2.38], "film's_change": {"furthest_move": "O by 0.71 Å", "move_over_0.5_Å": "2 O and 2 Zn", "bonds_broken": "3 Zn–O", "bonds_made": "3 Zn–O"}, "saddle": {"its_unstable_mode_moves_most": "H", "hydrogen": [{"nearest_O_Å": 0.962, "next_O_Å": 2.02, "between_those_O_Å": 2.71, "nearest_O's_metals": "Zn at 1.97 Å (4 O), Zn at 1.98 Å (4 O)", "Bader_charge_e": 0.54}], "atoms_within_3.5_Å_of_the_moving_H_xyz": "H 0.00 0.00 0.00; O -0.77 0.05 -0.58; O 1.37 1.45 0.33; Zn 1.82 -0.57 0.76; O 0.44 -2.07 0.72; Zn 0.14 0.32 -2.31; Zn -0.47 2.25 0.58; Zn -2.23 -0.49 0.63; Zn -1.11 -2.80 -0.33; O -1.21 2.59 -1.16; O 1.41 -1.24 -2.78; Zn 1.93 2.41 -1.35; O 3.25 -1.02 -0.41; O -2.84 -1.84 -0.63", "imaginary_wavenumber_cm⁻¹": 423}, "end": {"hydrogen_is": "a hydroxyl", "hydrogen": [{"nearest_O_Å": 0.984, "next_O_Å": 1.64, "between_those_O_Å": 2.61, "nearest_O's_metals": "Zn at 1.97 Å (4 O), Zn at 1.98 Å (4 O)", "Bader_charge_e": 0.58}]}, "end_over_the_start_eV": {"r²SCAN": 0.47, "HSE06": 0.43, "DD-PBE0": 0.43, "HISS": 0.42, "HSE06, relaxed": 0.44}, "barrier_eV": {"r²SCAN": 0.62, "HSE06": 0.62, "DD-PBE0": 0.62, "HISS": 0.62, "HSE06, relaxed": 0.63}, "barrier's_range_across_methods": {"eV": 0.01, "percent_of_their_mean": 1}, "zero-point_change_eV": -0.01, "rates": {"100 °C": {"prefactor_THz": 14.0, "log10_of_the_rate_per_second": {"r²SCAN": 4.7, "HSE06": 4.8, "DD-PBE0": 4.8, "HISS": 4.8, "HSE06, relaxed": 4.7}, "range_in_decades": 0.1, "H's_rate_over_D's": 1.3}, "250 °C": {"prefactor_THz": 14.0, "log10_of_the_rate_per_second": {"r²SCAN": 7.2, "HSE06": 7.2, "DD-PBE0": 7.2, "HISS": 7.2, "HSE06, relaxed": 7.1}, "range_in_decades": 0.1, "H's_rate_over_D's": 1.2}, "400 °C": {"prefactor_THz": 15.0, "log10_of_the_rate_per_second": {"r²SCAN": 8.5, "HSE06": 8.5, "DD-PBE0": 8.5, "HISS": 8.6, "HSE06, relaxed": 8.5}, "range_in_decades": 0.1, "H's_rate_over_D's": 1.2}}}, {"hop": "the proton moves to another O", "saddles_on_the_way": 2, "H_moves_Å": [1.78], "film's_change": {"furthest_move": "O by 0.89 Å", "move_over_0.5_Å": "2 O, 2 Zn and 1 Ga", "bonds_broken": "2 Zn–O", "bonds_made": "3 Zn–O"}, "saddle": {"its_unstable_mode_moves_most": "H", "hydrogen": [{"nearest_O_Å": 1.166, "next_O_Å": 1.3, "between_those_O_Å": 2.4, "nearest_O's_metals": "Zn at 1.97 Å (4 O), Ga at 2.01 Å (5 O), Zn at 2.07 Å (4 O)", "Bader_charge_e": 0.6}], "atoms_within_3.5_Å_of_the_moving_H_xyz": "H 0.00 0.00 0.00; O -0.30 -0.45 -1.03; O -0.10 0.12 1.29; Zn -1.76 -0.84 0.22; Zn 0.99 -2.06 -0.92; Ga 0.65 -1.35 2.08; Zn 0.98 2.04 1.29; O -0.87 2.49 0.58; O 0.49 -2.66 0.81; Ga -0.31 0.58 -2.75; Ga 2.59 0.61 -1.26; O 2.60 1.45 0.33; O 1.33 1.37 -2.35; O 2.68 -1.27 -1.34; O -3.22 0.47 0.06; Zn -2.42 1.73 1.35; O -1.71 1.76 -2.34; Zn -0.73 3.16 -1.21", "imaginary_wavenumber_cm⁻¹": 862}, "end": {"hydrogen_is": "a hydroxyl", "hydrogen": [{"nearest_O_Å": 0.979, "next_O_Å": 2.01, "between_those_O_Å": 2.71, "nearest_O's_metals": "Zn at 2.04 Å (4 O), Ga at 2.06 Å (5 O), Zn at 2.13 Å (4 O)", "Bader_charge_e": 0.58}]}, "end_over_the_start_eV": {"r²SCAN": 0.55, "HSE06": 0.6, "DD-PBE0": 0.61, "HISS": 0.65, "HSE06, relaxed": 0.6}, "barrier_eV": {"r²SCAN": 0.73, "HSE06": 0.79, "DD-PBE0": 0.81, "HISS": 0.87, "HSE06, relaxed": 0.79}, "barrier's_range_across_methods": {"eV": 0.14, "percent_of_their_mean": 17}, "zero-point_change_eV": -0.09, "rates": {"100 °C": {"prefactor_THz": 370.0, "log10_of_the_rate_per_second": {"r²SCAN": 4.7, "HSE06": 3.9, "DD-PBE0": 3.6, "HISS": 2.8, "HSE06, relaxed": 3.9}, "range_in_decades": 1.9, "H's_rate_over_D's": 3.5}, "250 °C": {"prefactor_THz": 150.0, "log10_of_the_rate_per_second": {"r²SCAN": 7.1, "HSE06": 6.6, "DD-PBE0": 6.4, "HISS": 5.8, "HSE06, relaxed": 6.6}, "range_in_decades": 1.3, "H's_rate_over_D's": 2.5}, "400 °C": {"prefactor_THz": 93.0, "log10_of_the_rate_per_second": {"r²SCAN": 8.5, "HSE06": 8.1, "DD-PBE0": 7.9, "HISS": 7.5, "HSE06, relaxed": 8.1}, "range_in_decades": 1.0, "H's_rate_over_D's": 2.1}}}]}, {"charge": "−1", "start": {"hydrogen_is": "H on metal", "hydrogen": [{"nearest_O_Å": 2.612, "its_metals": "Zn at 1.66 Å (3 O), Zn at 1.68 Å (4 O)", "Bader_charge_e": -0.4}]}, "search": "22 relaxations at neighbouring places, 21 NEBs and 22 saddles", "ionising": "It can give electrons to the conduction band, as it becomes a hydroxyl. In r²SCAN the lowest such way found has its top 1.27 eV over the start. That is only an upper bound, and has no rate, since the band lies well over its true edge at this k-point.", "hops": [{"hop": "from H on metal to a hydroxyl", "saddles_on_the_way": 1, "H_moves_Å": [1.8], "film's_change": {"furthest_move": "Zn by 0.82 Å", "move_over_0.5_Å": "1 Zn and 1 O", "bonds_broken": "3 Zn–O", "bonds_made": "2 Zn–O"}, "saddle": {"its_unstable_mode_moves_most": "H", "hydrogen": [{"nearest_O_Å": 1.421, "next_O_Å": 2.7, "between_those_O_Å": 2.91, "nearest_O's_metals": "Zn at 1.92 Å (4 O), Zn at 1.95 Å (4 O), Zn at 1.96 Å (4 O)", "its_metals": "Zn at 1.74 Å (2 O), Zn at 1.80 Å (3 O)", "Bader_charge_e": -0.02}], "atoms_within_3.5_Å_of_the_moving_H_xyz": "H 0.00 0.00 0.00; O 1.15 -0.79 0.26; Zn -1.68 -0.42 -0.13; Zn -0.28 1.33 -1.18; Zn 0.25 -1.88 1.61; Zn 2.22 0.42 1.29; Zn 1.67 -1.25 -1.57; O 1.41 0.83 -2.15; O -1.67 -2.06 0.87; O -0.59 -0.95 -2.78; O 1.03 1.82 2.36; O -0.05 3.22 -0.60; O -0.37 -0.89 3.17; O -1.85 1.81 -2.30", "imaginary_wavenumber_cm⁻¹": 1028}, "end": {"hydrogen_is": "a hydroxyl", "hydrogen": [{"nearest_O_Å": 1.003, "next_O_Å": 2.6, "between_those_O_Å": 2.91, "nearest_O's_metals": "Zn at 1.99 Å (4 O), Zn at 2.05 Å (5 O), Zn at 2.05 Å (4 O)", "Bader_charge_e": 0.47}], "trapped_electrons": {"of_the_highest_filled_level": "Zn with 2 O has 22% (and gains 0.60 e), Zn with 3 O has 16% (and gains 0.38 e)", "closest_of_those_metals": "Zn–Zn at 2.42 Å, against 2.73 in the perfect film"}}, "end_over_the_start_eV": {"r²SCAN": 0.5, "HSE06": 0.44, "DD-PBE0": 0.49, "HISS": 0.7, "HSE06, relaxed": 0.44}, "barrier_eV": {"r²SCAN": 0.92, "HSE06": 0.94, "DD-PBE0": 1.0, "HISS": 1.17, "HSE06, relaxed": 0.95}, "barrier's_range_across_methods": {"eV": 0.25, "percent_of_their_mean": 25}, "zero-point_change_eV": -0.09, "rates": {"100 °C": {"prefactor_THz": 140.0, "log10_of_the_rate_per_second": {"HSE06": 1.4, "DD-PBE0": 0.7, "HISS": -1.6, "HSE06, relaxed": 1.3}, "range_in_decades": 3.0, "H's_rate_over_D's": 2.9}, "250 °C": {"prefactor_THz": 59.0, "log10_of_the_rate_per_second": {"HSE06": 4.7, "DD-PBE0": 4.2, "HISS": 2.5, "HSE06, relaxed": 4.6}, "range_in_decades": 2.2, "H's_rate_over_D's": 2.0}, "400 °C": {"prefactor_THz": 41.0, "log10_of_the_rate_per_second": {"HSE06": 6.5, "DD-PBE0": 6.1, "HISS": 4.9, "HSE06, relaxed": 6.5}, "range_in_decades": 1.7, "H's_rate_over_D's": 1.7}}, "notes": ["At the saddle, in r²SCAN, the highest filled level lies over the conduction edge or within 0.3 eV of it, so in a larger cell the band may take its electrons.", "At the end, in r²SCAN, the highest filled level lies over the conduction edge or within 0.3 eV of it, so in a larger cell the band may take its electrons."]}, {"hop": "H moves among the metals", "saddles_on_the_way": 1, "H_moves_Å": [3.89], "film's_change": {"furthest_move": "O by 0.82 Å", "move_over_0.5_Å": "3 O and 1 Zn", "bonds_broken": "1 Zn–O", "bonds_made": "1 Ga–O and 3 Zn–O"}, "saddle": {"its_unstable_mode_moves_most": "H", "hydrogen": [{"nearest_O_Å": 2.515, "its_metals": "Zn at 1.62 Å (3 O), Zn at 2.18 Å (4 O)", "Bader_charge_e": -0.43}], "atoms_within_3.5_Å_of_the_moving_H_xyz": "H 0.00 0.00 0.00; Zn 1.40 0.57 0.59; Zn 0.08 -1.79 1.25; Zn 1.31 -0.93 -1.69; Zn -2.28 0.78 0.33; O 1.01 -0.39 2.27; Zn 0.13 1.53 -2.00; O -1.45 1.93 -0.90; O 0.06 -2.42 -1.04; O 1.94 0.91 -1.57; O -0.54 -0.36 -2.73; Zn -1.66 -1.77 -1.70; O -2.93 -0.47 -1.07; O -2.47 0.19 2.10; O -1.64 -2.63 1.39; O 3.15 -1.24 -0.42", "imaginary_wavenumber_cm⁻¹": 109}, "end": {"hydrogen_is": "H on metal", "hydrogen": [{"nearest_O_Å": 2.395, "its_metals": "Zn at 1.77 Å (4 O), Zn at 1.78 Å (3 O), Zn at 1.79 Å (5 O)", "Bader_charge_e": -0.48}]}, "end_over_the_start_eV": {"r²SCAN": 0.86, "HSE06": 0.85, "DD-PBE0": 0.88, "HISS": 1.06, "HSE06, relaxed": 0.86}, "barrier_eV": {"r²SCAN": 1.5, "HSE06": 1.53, "DD-PBE0": 1.57, "HISS": 1.86, "HSE06, relaxed": 1.54}, "barrier's_range_across_methods": {"eV": 0.36, "percent_of_their_mean": 23}, "zero-point_change_eV": -0.14, "rates": {"100 °C": {"prefactor_THz": 410.0, "log10_of_the_rate_per_second": {"r²SCAN": -5.6, "HSE06": -6.0, "DD-PBE0": -6.6, "HISS": -10.5, "HSE06, relaxed": -6.2}, "range_in_decades": 4.9, "H's_rate_over_D's": 1.3}, "250 °C": {"prefactor_THz": 210.0, "log10_of_the_rate_per_second": {"r²SCAN": -0.1, "HSE06": -0.4, "DD-PBE0": -0.8, "HISS": -3.6, "HSE06, relaxed": -0.5}, "range_in_decades": 3.5, "H's_rate_over_D's": 1.2}, "400 °C": {"prefactor_THz": 160.0, "log10_of_the_rate_per_second": {"r²SCAN": 3.0, "HSE06": 2.8, "DD-PBE0": 2.4, "HISS": 0.3, "HSE06, relaxed": 2.7}, "range_in_decades": 2.7, "H's_rate_over_D's": 1.1}}}]}], "note_on_the_runs": "A run of rough relaxations has up to four, with the time of all and the steps of the longest.", "run_times": ["rough r²SCAN relaxations of a search, in our DFT code, 42 runs (151 atoms): 98 to 2,086 s each on 4 vCPUs (AMD EPYC, Intel Xeon).", "rough r²SCAN bands, with their saddles and descents, in our DFT code, 51 runs (151 atoms): 84 to 3,382 s each on 8 vCPUs (AMD EPYC, Intel Xeon).", "rough r²SCAN bands, with their saddles and descents, in our DFT code, 67 runs (151 atoms): 182 to 6,217 s each on 4 vCPUs (AMD EPYC, Intel Xeon).", "rough r²SCAN relaxations of a search, in our DFT code, 11 runs (151 atoms): 11 to 26 s each on one H100.", "rough r²SCAN bands, with their saddles and descents, in our DFT code, 59 runs (151 atoms): 10 to 85 s each on one H100.", "r²SCAN saddle search and single point, in our DFT code, 6 runs (151 atoms): 12 to 25 s each on one H100.", "single points in HSE06, DD-PBE0, HISS, with the search for lower states, in our DFT code, 10 runs (151 atoms): 34 to 60 s each on one H100.", "HSE06 saddle search and single point, in our DFT code, 5 runs (151 atoms): 20 to 25 s each on one H100.", "r²SCAN relaxation and single point, in our DFT code, 5 runs (151 atoms): 11 to 14 s each on one H100.", "HSE06 relaxation and single point, in our DFT code, 5 runs (151 atoms): 18 to 24 s each on one H100.", "the whole cell's rough r²SCAN force constants, by finite differences, in our DFT code, 9 runs (151 atoms): 137 to 202 s each on one H100.", "single points in r²SCAN, HSE06, DD-PBE0, HISS, with the search for lower states, in our DFT code, 3 runs (151 atoms): 36 to 45 s each on one H100."]}